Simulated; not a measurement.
{"film": "amorphous In–Ga oxide (In:Ga = 1:1)", "defect": "an oxygen vacancy", "method": "Plane-wave PAW DFT in VASP 6.6.1, with the potentials In_d, Ga_d_GW, Zn, O and H, at 450 eV, in a periodic amorphous cell of about 72 metal atoms, made self-consistent at the one k-point (¼, ¼, ¼). Each run begins with a rough one in PBEsol, which in a charged cell gives a BRMIX warning, as it starts from neutral atoms. Every run is a single point at a structure that r²SCAN relaxed in our DFT code, in a cell that a learned potential had quenched. A defect's structure is a minimum from a search about one site. It needn't be the lowest there, nor its charge the stable one. The cell has one defect for about 100 O, and a uniform background cancels any charge. Its O are matched to the perfect film's by the least movement, which also names any vacant site, and a distance from the defect is from the nearest of that site and its H. r²SCAN and LAK are meta-GGAs, and HSE06 is a screened hybrid. A quadrupole coupling, as NMR sees it, is C_Q = eQV_zz/h, where V_zz is the largest principal value in size of the electric field gradient at the nucleus, with the atoms at rest and no spin. η is that tensor's asymmetry, from 0 to 1, and near 1 the sign of C_Q means little. Q is 2.85783 for ²H, −25.58 for ¹⁷O, 772 for ¹¹⁵In, 107 for ⁷¹Ga and 122 for ⁶⁷Zn, in mb (Pyykkö, Mol. Phys. 116, 1328, 2018), the last good to 8%. The cores are frozen, so their polarisation is left out. The atoms described are any H, any hydroxyl's O, the nearest metal to any H on metal and, where electrons are trapped, the nearby metal or pair of metals whose spheres gain most s electrons in r²SCAN. Beside an H, those must also match the metals that hold the electrons in our DFT code. If that leaves no O or no metal, the most changed one is added, which is that within 4 Å whose 1s level the defect moves most, up or down. In, Ga and Zn count as bonded to O within 2.65, 2.35 and 2.5 Å, and to H within 2.45, 2.2 and 2.25, and H to O within 1.3.", "film's_making": "The film is modelled by 8 cubic, periodic and stoichiometric cells of 180 atoms, with no surface and no hydrogen of their own. A learned potential cooled each from a melt, at 10 K/ps from 1,900 to 700 K, at no pressure. r²SCAN relaxed the cells to zero pressure, though a cube keeps a shear stress of about 1 GPa, and aged them: it put a vacancy (neutral, and +2) or a proton at each O, or a hydride beside each metal atom, relaxed, undid that and relaxed again, and kept any form that was over 0.04 eV lower with no O–O or metal–metal bond. A wider search can still find lower ones. A sputtered or ALD film isn't made so, and its structure may differ.", "known_errors": "Against PySCF's r²SCAN with all electrons in 11 small molecules, the gradients at In, Ga and Zn were on average 10 to 12% too small with the usual potentials, and 2 to 4% with semicore ones, which free the next s and p shells. With either they were about 4% too small at O, and 3% too large at H. In four cells of amorphous InGaZnO₄, semicore potentials raised In's by 10%, Ga's by 9% and Zn's by 4%. No value here is corrected for that. In five defects' cells with the usual potentials, a cutoff of 600 eV or four k-points moved an element's in r²SCAN by under 1% on average. No larger cell was tried, and no second code has repeated a film.", "lab_check": "Against seven measured couplings of Zn, Ga and O in crystalline oxides and hydroxides, r²SCAN's median miss was 20%, which misses our bar of 15%, LAK's 20% and HSE06's 18%. r²SCAN's were 20 to 26% too small at three Ga, 43% at the one Zn, and up to 17% too large at three O. With semicore potentials, which we tried afterwards, its median miss was 18%. We found none at In or H, or in a film.", "series": "Quadrupole couplings: oxygen vacancies in amorphous In–Ga oxide (In:Ga = 1:1)", "cell": {"name": "cell 1, site 140", "atoms_with_no_defect": "In36 Ga36 O108", "side_Å": 13.14, "film's_density_g/cm³": 6.02}, "charge": "+2", "metals_about_the_vacant_site_in_the_perfect_film": "InGa2", "atoms_within_4_Å_of_the_defect_or_described_below,_by_their_numbers_in_this_cell,_xyz_in_Å": "the vacant site: 0.00 0.00 0.00; Ga 47: 1.43 -0.86 0.79; O 158: 1.85 0.65 -0.15; O 125: 0.07 -0.42 2.03; O 174: -1.92 0.65 -1.01; In 24: 0.53 2.18 -0.47; O 91: 0.56 -2.50 0.64; Ga 54: -2.31 -1.15 -0.69; Ga 52: -0.80 1.13 2.49; O 176: 0.62 1.46 -2.45; O 133: -0.08 2.56 1.54; O 123: -1.37 -1.66 -2.17; O 113: -2.28 -1.79 1.01; In 22: -1.00 0.26 -3.03; Ga 44: -0.66 -2.20 2.25; O 119: 1.69 -1.62 -2.27; In 20: 2.51 0.41 -2.28; O 168: -2.61 0.99 2.02; O 150: 3.12 -1.44 1.05; O 118: -1.17 3.27 -0.92; Ga 65: -3.04 2.12 -1.14", "about_this_form": ["The film doesn't go back once this defect is undone, so its changes include a lasting rearrangement."], "nuclei": [{"nucleus": "¹⁷O of atom 119", "is": "the most changed O within 4 Å", "neighbours_(and_how_many_O_each_metal_has)": "Ga at 1.87 Å (4 O), In at 2.15 Å (6 O), In at 2.19 Å (6 O)", "from_the_defect_Å": 3.26, "in_the_perfect_film": "Ga at 1.92 Å (4 O), Ga at 2.09 Å (5 O), In at 2.25 Å (6 O), In at 2.28 Å (6 O)", "moved_from_there_Å": 0.49, "in_the_perfect_film_in_r²SCAN": {"C_Q_MHz": -2.63, "η": 0.81}, "C_Q_MHz": {"r²SCAN": 3.53, "LAK": 3.33, "HSE06": 3.73}, "η": {"r²SCAN": 0.47, "LAK": 0.53, "HSE06": 0.43}}, {"nucleus": "¹¹⁵In of atom 20", "is": "the most changed metal within 4 Å", "neighbours": "O at 2.05, 2.14, 2.16, 2.19, 2.22 and 2.24 Å; nearest metal Ga at 2.91 Å", "from_the_defect_Å": 3.42, "in_the_perfect_film": "O at 2.05, 2.16, 2.19, 2.20, 2.22 and 2.25 Å; nearest metal Ga at 2.96 Å", "moved_from_there_Å": 0.24, "in_the_perfect_film_in_r²SCAN": {"C_Q_MHz": -251, "η": 0.26}, "C_Q_MHz": {"r²SCAN": -214, "LAK": -211, "HSE06": -225}, "η": {"r²SCAN": 0.59, "LAK": 0.61, "HSE06": 0.59}}], "other_atoms_within_4_Å": {"columns": "the atom (and its neighbours), its distance from the defect in Å, C_Q in MHz in the perfect film in r²SCAN, the same here in r²SCAN, LAK and HSE06, and η here in r²SCAN", "rows": ["Ga 47 (4 O) 1.85 -22.2 32.6 32.6 33.8 0.14", "O 158 (In2Ga, was In4) 1.97 1.78 3.41 3.10 3.61 0.81", "O 125 (Ga3) 2.07 5.25 5.13 4.85 5.33 0.69", "O 174 (InGa2, was In2Ga2) 2.27 -2.84 -3.56 -3.35 -3.69 0.87", "In 24 (5 O, was 6 O) 2.29 -109 370 366 387 0.44", "O 91 (Ga3) 2.64 5.41 5.60 5.24 5.82 0.58", "Ga 54 (4 O) 2.67 -21.3 -25.5 -25.6 -26.5 0.72", "Ga 52 (4 O) 2.85 11.6 -16.0 -16.1 -16.6 0.65", "O 176 (In4) 2.92 1.39 1.88 1.81 1.95 0.54", "O 133 (In3Ga) 2.99 -2.75 2.18 2.02 2.29 0.88", "O 123 (In2Ga) 3.06 3.91 4.44 4.10 4.69 0.88", "O 113 (InGa3, was InGa2) 3.07 2.96 -2.94 -2.82 -3.02 0.67", "In 22 (6 O) 3.20 183 157 156 165 0.75", "Ga 44 (6 O) 3.22 -13.9 -10.8 -11.1 -11.2 0.80", "O 168 (InGa2) 3.45 5.18 5.31 4.97 5.50 0.37", "O 150 (InGa2) 3.59 5.73 4.58 4.24 4.79 0.41", "O 118 (In2Ga2) 3.60 -1.81 2.51 2.36 2.67 0.70", "Ga 65 (5 O) 3.88 -19.4 -10.8 -10.8 -11.3 0.69"]}, "run_times": ["r²SCAN ground state, with core levels and field gradients, in VASP, 2 runs (179 to 180 atoms): 674 to 832 s each on 16 vCPUs (AMD EPYC).", "LAK ground state, with core levels and field gradients, in VASP (179 atoms): 835 s on 16 vCPUs (AMD EPYC).", "HSE06 ground state, with core levels and field gradients, in VASP (179 atoms): 2,054 s on 16 vCPUs (Intel Xeon)."]}